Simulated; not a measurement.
{"formula": "Bi4SeS5", "space_group": "C2/m", "property": "infrared spectrum", "method": {"name": "r²SCAN+rVV10, from the harmonic vibrations at Γ and the Born charges, with the response to a field in r²SCAN", "program": "dft", "known_error": "In our tests of r²SCAN on 200 measured infrared and Raman lines of 41 crystals, half of the frequencies were within 1.6% and nine in ten within 7%, soft ones worst, but no intensity was compared with a measurement."}, "notes": ["By symmetry, the optical modes are 8Ag + 4Bg, seen in Raman spectra alone; and 5Au + 10Bu, seen in infrared spectra alone.", "Only a few kinds of bond are examined in naming a mode's motion, so it may also stretch others.", "The lines are at their harmonic, transverse frequencies. Stability away from Γ wasn't calculated. Intensities are areas, averaged over directions and for a mole of the formula as it's written. A relative one has the largest as 100, and is null where symmetry forbids the line. Brackets give the direction of the field that is absorbed. Only the main shares of the kinetic energy are given.", "The remaining notes are on the crystal's structure and ground state.", "The ground state's two gaps alone don't show whether spin–orbit coupling has inverted the bands.", "Without spin–orbit coupling, the gap in r²SCAN+rVV10 of a compound of Pb, Bi or Po can be far wider than the real one, as it is in PbTe and Bi₂Te₃.", "With spin–orbit coupling a gap in r²SCAN+rVV10 is usually too narrow, unless the bands are inverted, so it needn't be nearer the real one than the gap without."], "caution": "Some of these results are doubtful; see the notes after them.", "values": {"infrared_active_lines": 15, "strongest_line_cm-1": 58, "its_intensity_km_per_mol": 2757, "total_intensity_km_per_mol": 11609, "highest_polar_longitudinal_frequency_cm-1": 287, "lines": [{"frequency_cm-1": 23, "symmetry": "Bu (⊥ b)", "relative_intensity": 31, "raman_active": false, "kinetic_energy": "Bi 48%, S 43%"}, {"frequency_cm-1": 34, "symmetry": "Au (∥ b)", "relative_intensity": 3, "raman_active": false, "kinetic_energy": "Bi 98%"}, {"frequency_cm-1": 39, "symmetry": "Ag", "relative_intensity": null, "raman_active": true, "kinetic_energy": "Bi 91%"}, {"frequency_cm-1": 44, "symmetry": "Bg", "relative_intensity": null, "raman_active": true, "kinetic_energy": "Bi 97%"}, {"frequency_cm-1": 47, "symmetry": "Bu (⊥ b)", "relative_intensity": 14, "raman_active": false, "kinetic_energy": "Bi 51%, S 34%, Se 16%"}, {"frequency_cm-1": 54, "symmetry": "Ag", "relative_intensity": null, "raman_active": true, "kinetic_energy": "Bi 86%"}, {"frequency_cm-1": 58, "symmetry": "Au (∥ b)", "relative_intensity": 100, "raman_active": false, "kinetic_energy": "Se 61%, S 24%"}, {"frequency_cm-1": 66, "symmetry": "Bg", "relative_intensity": null, "raman_active": true, "kinetic_energy": "Bi 96%"}, {"frequency_cm-1": 66, "symmetry": "Bu (⊥ b)", "relative_intensity": 23, "raman_active": false, "kinetic_energy": "Bi 45%, S 31%, Se 25%"}, {"frequency_cm-1": 77, "symmetry": "Bu (⊥ b)", "relative_intensity": 29, "raman_active": false, "kinetic_energy": "Se 38%, Bi 33%, S 28%"}, {"frequency_cm-1": 92, "symmetry": "Ag", "relative_intensity": null, "raman_active": true, "kinetic_energy": "Bi 84%, S 16%"}, {"frequency_cm-1": 99, "symmetry": "Bg", "relative_intensity": null, "raman_active": true, "kinetic_energy": "S 93%", "motion": "stretches Bi–S"}, {"frequency_cm-1": 101, "symmetry": "Bu (⊥ b)", "relative_intensity": 46, "raman_active": false, "kinetic_energy": "Se 51%, Bi 32%, S 17%"}, {"frequency_cm-1": 108, "symmetry": "Au (∥ b)", "relative_intensity": 36, "raman_active": false, "kinetic_energy": "S 85%", "motion": "stretches Bi–S"}, {"frequency_cm-1": 128, "symmetry": "Ag", "relative_intensity": null, "raman_active": true, "kinetic_energy": "Bi 97%"}, {"frequency_cm-1": 161, "symmetry": "Bu (⊥ b)", "relative_intensity": 62, "raman_active": false, "kinetic_energy": "S 66%, Se 23%", "motion": "stretches Bi–S"}, {"frequency_cm-1": 173, "symmetry": "Ag", "relative_intensity": null, "raman_active": true, "kinetic_energy": "S 73%, Bi 27%", "motion": "stretches Bi–S"}, {"frequency_cm-1": 189, "symmetry": "Au (∥ b)", "relative_intensity": 10, "raman_active": false, "kinetic_energy": "S 88%", "motion": "stretches Bi–S"}, {"frequency_cm-1": 196, "symmetry": "Au (∥ b)", "relative_intensity": 19, "raman_active": false, "kinetic_energy": "S 86%", "motion": "stretches Bi–S"}, {"frequency_cm-1": 202, "symmetry": "Bg", "relative_intensity": null, "raman_active": true, "kinetic_energy": "S 100%", "motion": "stretches Bi–S"}, {"frequency_cm-1": 206, "symmetry": "Ag", "relative_intensity": null, "raman_active": true, "kinetic_energy": "S 96%", "motion": "stretches Bi–S"}, {"frequency_cm-1": 217, "symmetry": "Bu (⊥ b)", "relative_intensity": 8, "raman_active": false, "kinetic_energy": "S 90%", "motion": "stretches Bi–S"}, {"frequency_cm-1": 229, "symmetry": "Bu (⊥ b)", "relative_intensity": 11, "raman_active": false, "kinetic_energy": "S 83%", "motion": "stretches Bi–S"}, {"frequency_cm-1": 230, "symmetry": "Bu (⊥ b)", "relative_intensity": 29, "raman_active": false, "kinetic_energy": "S 87%", "motion": "stretches Bi–S"}, {"frequency_cm-1": 248, "symmetry": "Ag", "relative_intensity": null, "raman_active": true, "kinetic_energy": "S 95%", "motion": "stretches Bi–S"}, {"frequency_cm-1": 275, "symmetry": "Bu (⊥ b)", "relative_intensity": 0, "raman_active": false, "kinetic_energy": "S 91%", "motion": "stretches Bi–S"}, {"frequency_cm-1": 281, "symmetry": "Ag", "relative_intensity": null, "raman_active": true, "kinetic_energy": "S 93%", "motion": "stretches Bi–S"}]}, "structure": {"cell": {"a": 17.618, "b": 4.066, "c": 8.15, "beta": 105.84}, "sites": [["Bi", "4i", 0.1827, 0, 0.1146], ["Bi", "4i", 0.4844, 0, 0.7229], ["Se", "2a", 0, 0, 0], ["S", "2c", 0, 0, 0.5], ["S", "4i", 0.3377, 0, 0.1353], ["S", "4i", 0.3327, 0, 0.6524]], "relaxed_in": "r²SCAN+rVV10", "starting_structure": "a calculated one from the Alexandria database"}, "ground_state": {"method": "r²SCAN+rVV10", "program": "dft", "energy_above_hull_meV_per_atom": 102, "magnetic_order": "none"}, "notes_on_the_results": {"notes": ["The Born charges, as means over directions and each element's atoms, are 5.82 for Bi, −5.27 for Se and −3.60 for S. A line's dipole needn't follow from the mean Born charges, since their principal values run from 1.87 to 7.61 for Bi, from −6.12 to −4.18 for Se and from −8.51 to −0.53 for S.", "The polar mode at 23 cm⁻¹ is so soft that a small error in the forces would move it far.", "Spin–orbit coupling more than halves the gap in r²SCAN+rVV10, so these values, which leave it out, may be far off."]}, "run_times": {"this_property": ["r²SCAN+rVV10 finite-difference Γ-point phonons with their ground state, 2 runs (10 atoms): 2.1 min (96 k-points) and 8.8 min (405 k-points) on 16 vCPUs (AMD EPYC).", "r²SCAN DFPT permittivity and Born charges with their ground state (10 atoms, 96 k-points, 1,024-point k-mesh for the density and further k-points of its own for the field's response): 3.9 min on 16 vCPUs (AMD EPYC).", "Together these used 3.9 vCPU-hours."]}}